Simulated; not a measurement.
{"material": "amorphous Ge₃₀Se₇₀", "family": "infrared chalcogenide glasses", "design": {"base": "Se", "second": "Ge", "second_percent": 30, "third": null, "third_percent": 0, "fourth": null, "fourth_percent": 0}, "nominal_atomic_percent": {"Ge": 30.0, "Se": 70.0}, "method": "One cell of this glass, which learned potentials quenched from the melt and DFT then relaxed. One cell's values scatter about the glass's. The melts were cooled under a load, which was chosen to bring six trial glasses near their measured densities. So fast a quench leaves more disorder than a real glass has, and the composition may really crystallise or unmix. VASP then calculated the cells in r²SCAN+rVV10 at one k-point, without spin. A cell counts as relaxed if no force is over 0.15 eV/Å. A learned potential proposes how the ions follow a strain or a field, and directions in which it slides are pinned. That can leave one cell's modulus a fifth too high. The moduli are Voigt's averages, an upper bound. Neighbours are counted within 0.4 Å of the sum of their covalent radii but not across four-membered rings, and their means are over the atoms. The mean bond length averages each kind of bond's median. The formation energy is from the elements' crystals and molecules, whose runs had their own cutoff and k-meshes, with no correction. The electrons' responses are plain r²SCAN's. The spectrum is of independent electrons on a finer mesh, with the empty bands raised by HSE06's shift. Tauc's line is fitted where α is 100,000 to 400,000 per cm. The index is at 1550 nm, from that spectrum alone. The index leaves out the defects' absorption, below the Tauc gap or under 0.25 eV in r²SCAN. A nearly gapless cell's index can be a fifth from the others'.", "check_against_measurements": {"summary": "Against measurements on chalcogenide films and glasses, this method's mean error, and its root-mean-square error in a change, were: density 3% low and 4% (32 cases, and 1 with no value); Young's modulus 14% low and 20% (32 cases); index 7% high and 11% (18 cases); dielectric constant κ 4% high and 24% (8 cases, and 2 with no value); Tauc gap 22% low and 29% (27 cases). Over amorphous materials of all sorts, they were 1% high and 2% for 50 bond lengths, and 1% high and 13% for 53 coordination numbers. Between like materials the Tauc gap did no better than predicting no change. There were too few cases to judge dielectric constant κ. No formation energy or thermal conductivity was compared.", "properties": {"density": {"bar": "met", "least_change_taken_as_resolved": "10%"}, "Young's modulus": {"bar": "missed, with an error in a change of 20%, against a bar of 13% and 44% for predicting no change", "least_change_taken_as_resolved": "22%"}, "refractive index": {"bar": "missed, with an error in a change of 11%, against a bar of 3.5% and 22% for predicting no change", "least_change_taken_as_resolved": "13%"}, "mean bond length": {"bar": "missed, with an error in a change of 2.7% among films, against a bar of 2% and 22% for predicting no change", "least_change_taken_as_resolved": "4%"}, "mean coordination number": {"bar": "missed, with an error in a change of 13% (15% among films), against a bar of 10% and 69% for predicting no change", "least_change_taken_as_resolved": "17%"}}, "failed": {"Tauc gap, between like materials": "an error in a change of 29%, against a bar of 9% and 24% for predicting no change"}}, "atoms_in_the_cell": {"Ge": 30, "Se": 70}, "density_g_per_cm3": 4.119, "youngs_modulus_gpa": 13.925, "mean_coordination": 2.6, "mean_bond_length_angstrom": 2.375, "formation_energy_ev_per_atom": -0.178, "static_dielectric_constant": 7.778, "refractive_index": 2.42, "tauc_gap_ev": 1.616, "bulk_modulus_gpa": 10.809, "shear_modulus_gpa": 5.417, "electronic_dielectric_constant": 5.774, "hse06_gap_between_levels_at_gamma_ev": 1.525, "failures": [], "structure_from_the_learned_potential": {"cubic_cell_side_angstrom": 14.486, "positions_angstrom": {"Ge": [[12.975, 11.868, 7.763], [7.761, 1.239, 13.222], [11.072, 9.913, 10.374], [11.741, 3.775, 4.032], [1.581, 7.121, 9.811], [6.05, 13.302, 7.791], [5.807, 4.68, 0.782], [8.183, 3.679, 7.559], [14.372, 6.169, 2.471], [4.011, 10.929, 6.157], [6.169, 1.714, 2.058], [0.179, 0.272, 13.136], [13.802, 3.046, 6.11], [6.55, 8.45, 12.763], [14.218, 4.006, 9.492], [2.793, 12.2, 13.214], [12.146, 11.69, 3.159], [11.849, 8.422, 1.513], [9.506, 11.905, 7.881], [8.51, 8.011, 1.055], [3.734, 6.373, 12.434], [1.982, 5.318, 4.428], [8.016, 7.55, 10.335], [13.242, 14.192, 1.245], [5.848, 13.041, 0.347], [8.262, 2.578, 4.811], [0.098, 10.599, 10.758], [3.867, 8.343, 4.714], [6.136, 1.532, 9.972], [3.701, 11.252, 2.566]], "Se": [[12.727, 1.671, 4.501], [5.808, 9.588, 5.309], [10.023, 1.452, 12.426], [9.676, 11.822, 10.276], [6.578, 3.908, 5.834], [7.684, 2.932, 0.529], [2.289, 14.278, 12.185], [11.235, 13.307, 7.107], [5.223, 0.774, 6.761], [4.121, 1.468, 8.726], [5.114, 12.027, 12.826], [7.43, 3.505, 9.795], [14.417, 11.511, 5.977], [14.097, 13.024, 3.081], [8.892, 8.905, 3.266], [5.612, 1.558, 12.268], [4.12, 6.048, 5.159], [3.144, 8.932, 2.539], [3.279, 12.536, 4.555], [9.426, 5.723, 7.493], [2.386, 9.231, 6.315], [7.909, 9.794, 14.124], [4.521, 0.44, 0.991], [6.796, 6.555, 1.88], [0.382, 3.316, 11.668], [10.467, 7.065, 0.158], [8.081, 13.666, 14.376], [1.361, 6.513, 12.104], [2.091, 12.151, 1.008], [0.306, 6.964, 4.672], [10.452, 3.738, 12.614], [0.171, 1.508, 0.689], [4.996, 3.618, 2.781], [7.69, 12.32, 6.4], [4.371, 8.299, 13.639], [11.494, 10.72, 1.067], [0.293, 8.983, 9.015], [1.336, 5.299, 8.321], [10.527, 4.341, 10.293], [7.351, 0.62, 3.768], [11.975, 9.53, 8.093], [12.701, 9.967, 12.069], [4.032, 4.389, 13.71], [3.755, 7.869, 9.33], [12.807, 10.108, 4.838], [12.301, 4.897, 6.042], [2.089, 10.287, 11.957], [12.578, 4.698, 2.008], [7.493, 6.922, 8.103], [10.288, 7.797, 10.91], [10.424, 13.3, 3.557], [7.27, 13.963, 9.696], [6.656, 9.446, 10.625], [4.685, 5.963, 10.31], [9.465, 1.877, 6.719], [4.306, 11.789, 8.335], [14.102, 8.014, 1.015], [9.491, 3.984, 3.353], [9.812, 9.676, 7.159], [7.519, 6.308, 12.361], [11.004, 7.983, 3.744], [1.649, 3.257, 5.563], [10.919, 0.175, 1.674], [13.422, 1.419, 11.514], [6.028, 11.567, 2.182], [13.793, 2.023, 8.244], [13.369, 12.899, 13.716], [14.134, 12.673, 9.669], [1.942, 5.09, 2.059], [12.465, 5.573, 9.817]]}}, "structure_relaxed_by_dft": {"cubic_cell_side_angstrom": 14.591, "positions_angstrom": {"Ge": [[13.044, 11.949, 7.832], [8.016, 0.934, 13.388], [11.13, 9.884, 10.452], [11.611, 3.928, 4.022], [1.522, 7.304, 9.886], [6.081, 13.325, 7.925], [6.278, 4.881, 0.44], [8.243, 3.708, 7.672], [14.285, 6.245, 2.448], [4.04, 10.897, 6.18], [6.561, 1.719, 1.968], [0.329, 0.495, 13.365], [13.778, 3.209, 6.042], [6.493, 8.502, 12.866], [14.521, 4.005, 9.43], [2.803, 12.374, 13.433], [12.284, 11.814, 3.217], [11.785, 8.598, 1.514], [9.541, 11.862, 7.933], [8.325, 8.2, 1.251], [3.585, 6.356, 12.595], [1.877, 5.366, 4.346], [8.037, 7.585, 10.44], [13.364, 14.35, 1.322], [5.992, 13.004, 0.328], [8.221, 2.58, 4.91], [0.015, 10.803, 10.917], [3.829, 8.349, 4.603], [6.297, 1.483, 10.184], [3.768, 11.336, 2.6]], "Se": [[12.693, 1.844, 4.422], [5.795, 9.552, 5.233], [10.065, 0.995, 12.165], [9.722, 11.795, 10.326], [6.572, 3.916, 6.003], [8.435, 2.361, 0.625], [2.431, 14.499, 12.46], [11.25, 13.31, 7.147], [5.35, 0.765, 6.95], [4.272, 1.463, 8.929], [5.072, 12.048, 12.949], [7.596, 3.463, 9.932], [14.543, 11.647, 6.075], [14.242, 13.157, 3.127], [8.97, 9.38, 3.284], [5.904, 1.66, 12.497], [4.091, 6.025, 4.901], [3.033, 9.079, 2.496], [3.36, 12.575, 4.627], [9.448, 5.785, 7.607], [2.392, 9.199, 6.291], [7.863, 9.874, 14.192], [4.864, 0.404, 0.971], [6.54, 6.911, 1.983], [1.32, 2.955, 11.041], [10.293, 7.285, 0.237], [8.211, 13.286, 14.171], [1.216, 6.739, 12.154], [2.177, 12.386, 1.134], [0.246, 7.064, 4.625], [10.555, 3.255, 12.584], [0.208, 1.6, 0.886], [5.443, 3.67, 2.529], [7.711, 12.33, 6.5], [4.269, 8.423, 13.592], [11.634, 10.934, 1.075], [0.418, 9.322, 9.096], [1.178, 5.612, 8.224], [10.751, 4.2, 10.417], [7.392, 0.605, 3.914], [12.13, 9.586, 8.172], [12.746, 9.994, 12.168], [3.883, 4.586, 14.035], [3.765, 7.896, 9.463], [12.958, 10.224, 4.884], [12.271, 5.057, 6.006], [1.972, 10.505, 12.182], [12.339, 4.964, 2.023], [7.484, 6.921, 8.229], [10.374, 7.729, 10.86], [10.615, 13.465, 3.697], [7.263, 13.919, 9.891], [6.707, 9.502, 10.705], [4.523, 5.921, 10.45], [9.547, 1.941, 6.775], [4.332, 11.763, 8.369], [14.032, 8.088, 0.987], [9.327, 4.125, 3.466], [9.954, 9.662, 7.188], [7.495, 6.357, 12.457], [10.987, 8.263, 3.768], [1.541, 3.394, 5.65], [10.973, 14.5, 1.612], [13.929, 1.788, 11.666], [6.104, 11.553, 2.206], [13.673, 2.17, 8.154], [13.505, 13.256, 13.774], [14.007, 12.843, 9.817], [1.696, 5.072, 1.997], [12.823, 5.274, 10.547]]}}, "run_times": ["melt and quench on a learned NEP in LAMMPS, and an anneal on PET-MAD-S 1.6, 6 runs (100 atoms): 702 to 845 s each on 4 vCPUs (AMD EPYC, Intel Xeon).", "r²SCAN+rVV10 relaxation in VASP, 6 runs (100 atoms): 324 to 1,566 s each on 16 vCPUs (AMD EPYC, Intel Xeon).", "r²SCAN response to a field in VASP, 4 runs (100 atoms): 1,149 to 2,587 s each on 16 vCPUs (AMD EPYC, Intel Xeon).", "r²SCAN+rVV10 force constants in VASP, 4 runs (100 atoms): 496 to 670 s each on 16 vCPUs (AMD EPYC).", "r²SCAN+rVV10 elastic constants in VASP, 6 runs (100 atoms): 757 to 1,183 s each on 16 vCPUs (AMD EPYC, Intel Xeon).", "HSE06 levels in VASP, 4 runs (100 atoms): 161 to 279 s each on 16 vCPUs (AMD EPYC, Intel Xeon).", "r²SCAN optical spectrum in VASP, 4 runs (100 atoms): 405 to 673 s each on 16 vCPUs (AMD EPYC, Intel Xeon)."]}